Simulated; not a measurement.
{"film": "amorphous As₂Se₃", "gas": "O₂", "method": "Plane-wave PAW DFT in VASP 6.6.1, at Γ, in fixed periodic cells with one neutral molecule or atom of the gas. The learned potential PET-MAD-S 1.6, with D3, proposed the sites and paths, and chose the optimiser's steps. It knows no spin, so it was shown N₂ in place of O₂. The search can therefore miss places where O₂ takes an electron from the film or reacts with it. Any structure here was then relaxed on r²SCAN+rVV10's own forces, with a cutoff of 400 eV and VASP's standard PAW datasets for most non-metals. Those settings also gave the vibrations, and leave multiple bonds such as N₂'s about 1% too long. Energies are single points at those structures, with more accurate datasets and a cutoff of 600 eV, in r²SCAN+rVV10, rev-vdW-DF2, PBE0-D3(BJ) and r²SCAN. The last lacks long-range dispersion, and any of them may prefer another site or path than the first's. O₂ is held in its triplet. Energies have no zero-point or thermal term, unless they say so.", "cells": "The film is modelled by 6 periodic cells, with no surface, which were chosen from 10 for a low energy and a wide gap. First a learned NEP potential quenched them from the melt at a median of about 0.5 K/ps under 0.3 GPa, and the learned PET-MAD-S 1.6 annealed those. r²SCAN, in an earlier build of our DFT code, then aged each by keeping whichever of over 100 local disturbances lowered it, and r²SCAN+rVV10 relaxed it to zero stress. This case tried 5 of them, with their atoms relaxed again in VASP.", "check_against_measurements": "This case has no verdict of its own. r²SCAN+rVV10's medians, with zero-point energy, were compared with measurements by marks that were set beforehand. Plain, melt-quenched amorphous SiO₂ passes, against silica glass. For He, Ne, H₂, O₂, Ar and N₂ the barriers to diffusion are off by 0.11 eV (14%) on average, and the permeabilities, at 200 to 1,000 °C, by a factor of 5. With Kr too, the permeabilities' activation energies are off by 0.16 eV (19%). Ar's barriers are too high, and O₂'s and N₂'s too low. SiO₂ of ordinary density that was built by bond switching is too open: its permeabilities are about 30 times too high, and their activation energies just miss their mark of 25%. A looser set of four barriers to diffusion, whose real films may differ from these cells, is off by 44%, and misses its mark of 35%. He's in amorphous ZrSiO₄ is within 1%, and water's is too low by under 10% in SiO₂ and by about a quarter in porous SiCOH, but H₂'s in hydrogenated carbon is six times too high. Against membranes that probably have pores or defects, with no mark, the activation energies of He and H₂ in SiC:H are six to eight times too high, and in the most methylated SiCOH, He's is about 20% too high and CO₂'s a third of the measured one. So a deposited film may pass a gas far more easily than these cells do.", "known_errors": "These are of the barrier to permeation in r²SCAN+rVV10, with percentages of the values' mean size. A case's cells scatter by 0.42 eV (37%) on average, as a standard deviation, so a median of five is itself rough. In cells of 22 films, nearly all of light elements, eight k-points or single points in a second code (our DFT code) each moved it by under 0.01 eV (under 1%) on average. Relaxing at the final settings moved it by 0.02 eV (1%), mostly through one cell that fell by a fifth. In the learned potential, eight copies of the cell with one molecule lowered it by 0.04 eV (3%) on average, and by up to 0.12 eV, in the 20 that converged. A harder search from another seed gave the same value, to 0.03 eV, in 24 of 28 cells, a lower one in two, a higher one in one, and no path in one. ", "film_alone": {"atoms_in_a_cell": {"As": 42, "Se": 63}, "density_g_per_cm3": 4.41, "median_gap_at_Γ_eV": {"r²SCAN+rVV10": 1.4, "rev-vdW-DF2": 1.16, "PBE0-D3(BJ)": 2.58, "r²SCAN": 1.42}}, "definitions": "A cell's path is the lowest that was found on which the gas can go on without end, in any one direction, through the periodic film. A window is a narrow place between two voids, and a top is a maximum of the energy along a path. The barrier to permeation is the highest top's energy minus the free gas's, and is negative where the whole path lies below that. The barrier to diffusion is that top's energy minus the cell's lowest site's, for a gas that has come to equilibrium among the sites. The gas has to stay whole, with no new covalent bond, though it may bind to a metal's ion, and H₂O, NH₃, HF and H₂ to any cation. Nothing here includes pinholes, cracks, grain boundaries, pores wider than a cell or transport after a reaction, any of which can carry far more in a real film. The potential searched the windows, dropping any hop in which the gas reacts, and it alone shows that a path joins up. DFT converged those of its tops that could be the highest, and their rivals, and then relaxed to both sides of the highest. A ring is a loop of the film's bonds at that top. The gas is followed in straight lines from the top to the minima on both sides, and may cross the smallest ring well before or after the top, which counts only if that ring is still whole. A larger ring is also named if one was found around the gas at the top. A top's lowest vibration is taken for the one along the path, and is left out. The gas's vibrations are harmonic, with the film held. One whose force constant is negative or under 0.05 eV/Å² is listed as soft, and is raised to that wherever it's used. The film's strain energy is that of its atoms as they stand, with the gas taken away, minus the relaxed film's. Two of the film's atoms count as bonded up to 0.33 Å beyond their covalent radii's sum, but not a metal to a metal, Si or Ge, nor two cations that only share an edge. A bond is listed as broken or made only if their distance also changes by more than 0.5 Å.", "cells_with_a_value": 5, "doubts": ["Some of these results are doubtful; see the notes after them."], "median_barrier_to_permeation_eV": {"r²SCAN+rVV10": 0.67, "rev-vdW-DF2": 0.5, "PBE0-D3(BJ)": 0.79, "r²SCAN": 0.92}, "methods_with_dispersion_agree_on_that": {"on_the_sign": true, "spread_eV": 0.29, "as_a_percent_of_r²SCAN+rVV10's": 43}, "median_barrier_to_diffusion_eV": {"r²SCAN+rVV10": 0.85, "rev-vdW-DF2": 0.67, "PBE0-D3(BJ)": 0.86, "r²SCAN": 0.87}, "r²SCAN+rVV10's_medians_with_the_gas's_zero-point_energy_eV": {"permeation": 0.69, "diffusion": 0.85}, "rough_permeability": {"about": "By transition-state theory at each cell's highest top alone: (kT/h) × (q_top/q_gas) × exp(−E/kT) × L²/(3V) ÷ RT. E is the barrier to permeation with no zero-point energy, L the path's repeat and V the cell's volume. q_top is the partition function of the gas's vibrations there, less the lowest, and q_gas the free ideal gas's in a unit volume, both from the bottoms of their wells. Every method takes r²SCAN+rVV10's vibrations. For a dilute gas, the flux through a film is this times the difference in pressure, divided by the thickness. It leaves out other paths and tops, tunnelling, the film's own motion and any change in the film on heating. It's therefore uncertain by a power of ten at best, and by many where the barrier is high, the film is cold or the cells differ.", "median_log10_of_mol_per_m_s_Pa": {"25 °C": {"r²SCAN+rVV10": -26.8, "rev-vdW-DF2": -24.1, "PBE0-D3(BJ)": -28.8, "r²SCAN": -31.0}, "200 °C": {"r²SCAN+rVV10": -22.3, "rev-vdW-DF2": -20.7, "PBE0-D3(BJ)": -23.6, "r²SCAN": -25.0}, "400 °C": {"r²SCAN+rVV10": -20.0, "rev-vdW-DF2": -18.9, "PBE0-D3(BJ)": -20.9, "r²SCAN": -21.9}}, "r²SCAN+rVV10's_in_each_cell": {"25 °C": [-27.4, -26.8, -29.8, -25.0, -25.3], "200 °C": [-22.8, -22.3, -24.2, -21.2, -21.4], "400 °C": [-20.4, -20.0, -21.3, -19.2, -19.4]}}, "by_cell": {"cell 1": {"search": "The potential tried 97 windows and relaxed 98 hops among 91 sites, in 69,205 force calls. The path repeats after 14.0 Å. DFT was run at 4 of its 9 tops, and at 12 of rival paths. It found a dip beside the highest, and so searched on beyond that.", "highest_top": {"energy_above_the_free_gas_eV": {"r²SCAN+rVV10": 0.7, "rev-vdW-DF2": 0.5, "PBE0-D3(BJ)": 0.79, "r²SCAN": 0.95}, "r²SCAN+rVV10": {"it_is": "the highest of a few structures that were relaxed across the path, as no saddle converged near the proposed one", "zero-point_energy_above_the_free_gas's_eV": 0.03, "gas's_wavenumbers_per_cm": [90, 140, 170, 190, 1500], "gas's_bonds_Å": [1.235], "nearest_contacts_Å": "O···Se 2.81, O···As 2.88, O···Se 2.92, O···Se 2.98, O···Se 3.07, O···Se 3.32", "gas's_Bader_charge": -0.17, "gas's_share_of_its_free_spin": 0.92, "from_its_centre_to_the_untouched_film's_nearest_atom_Å": 1.79, "film's_largest_move_Å": "Se 2.13", "film's_strain_energy_eV": 0.63, "film's_bonds_changed": "none", "gas's_atoms_from_its_centre_Å": "O -0.28 -0.13 0.53; O 0.28 0.13 -0.53", "film's_atoms_within_4_Å_of_that_centre": "Se -1.77 -2.25 -0.56; As 1.52 -1.39 2.40; Se 0.85 3.03 0.27; Se 3.18 -0.04 -0.22; Se 0.84 0.86 3.11; Se -2.47 2.05 -0.97; Se 1.23 -2.55 -2.27; Se -0.22 1.73 -3.39; As 2.93 2.34 -0.71; As -0.57 3.42 -1.67; Se -2.51 2.75 1.29"}}, "barrier_to_diffusion_eV": {"r²SCAN+rVV10": 0.86, "rev-vdW-DF2": 0.67, "PBE0-D3(BJ)": 0.85, "r²SCAN": 0.87}, "the_step_across_that_top_in_r²SCAN+rVV10": {"gas's_move_Å": 1.6, "film's_largest_move_Å": 0.7, "smallest_ring_found_that_the_gas_passes_through": "our search found none, but can miss a large one", "top_above_the_minima_on_its_two_sides,_at_the_relaxations'_settings_eV": [0.0, 0.14]}}, "cell 2": {"search": "The potential tried 74 windows and relaxed 65 hops among 80 sites, in 49,467 force calls. The path repeats after 14.5 Å. DFT was run at 2 of its 6 tops, and at 9 of rival paths.", "highest_top": {"energy_above_the_free_gas_eV": {"r²SCAN+rVV10": 0.67, "rev-vdW-DF2": 0.47, "PBE0-D3(BJ)": 0.79, "r²SCAN": 0.92}, "r²SCAN+rVV10": {"it_is": "the highest of a few structures that were relaxed across the path, as no saddle converged near the proposed one", "zero-point_energy_above_the_free_gas's_eV": 0.02, "gas's_wavenumbers_per_cm": [90, 120, 170, 190, 1460], "gas's_bonds_Å": [1.242], "nearest_contacts_Å": "O···As 2.74, O···Se 2.84, O···Se 3.05, O···Se 3.09, O···As 3.10, O···Se 3.27", "gas's_Bader_charge": -0.21, "gas's_share_of_its_free_spin": 0.9, "from_its_centre_to_the_untouched_film's_nearest_atom_Å": 1.95, "film's_largest_move_Å": "Se 1.20", "film's_strain_energy_eV": 0.6, "film's_bonds_changed": "none", "gas's_atoms_from_its_centre_Å": "O -0.47 -0.30 0.28; O 0.47 0.30 -0.28", "film's_atoms_within_4_Å_of_that_centre": "As -2.21 -0.46 -1.84; Se -0.19 -0.20 -3.00; Se 1.83 -1.65 1.83; Se 0.81 1.91 2.29; Se -2.41 2.33 0.44; As -2.19 1.01 2.51; As 0.77 3.56 -1.10; Se 1.08 -3.37 -1.41; Se -1.61 -3.18 1.66; As 2.35 0.26 3.20"}}, "barrier_to_diffusion_eV": {"r²SCAN+rVV10": 0.85, "rev-vdW-DF2": 0.62, "PBE0-D3(BJ)": 0.88, "r²SCAN": 0.87}, "the_step_across_that_top_in_r²SCAN+rVV10": {"gas's_move_Å": 2.2, "film's_largest_move_Å": 1.4, "smallest_ring_found_that_the_gas_passes_through": "our search found none, but can miss a large one", "top_above_the_minima_on_its_two_sides,_at_the_relaxations'_settings_eV": [0.03, 0.24]}}, "cell 3": {"search": "The potential tried 87 windows and relaxed 66 hops among 62 sites, in 57,602 force calls. The path repeats after 20.2 Å. DFT was run at 4 of its 10 tops, and at 7 of rival paths.", "highest_top": {"energy_above_the_free_gas_eV": {"r²SCAN+rVV10": 0.86, "rev-vdW-DF2": 0.78, "PBE0-D3(BJ)": 0.96, "r²SCAN": 1.11}, "r²SCAN+rVV10": {"it_is": "a structure that was relaxed across the path, where the energy was still rising", "zero-point_energy_above_the_free_gas's_eV": 0.03, "gas's_wavenumbers_per_cm": [130, 130, 160, 190, 1460], "gas's_bonds_Å": [1.241], "nearest_contacts_Å": "O···As 2.64, O···As 2.82, O···Se 2.88, O···Se 3.01, O···Se 3.04, O···Se 3.10", "gas's_Bader_charge": -0.2, "gas's_share_of_its_free_spin": 0.91, "from_its_centre_to_the_untouched_film's_nearest_atom_Å": 2.51, "film's_largest_move_Å": "Se 0.84", "film's_strain_energy_eV": 0.61, "film's_bonds_changed": "none", "gas's_atoms_from_its_centre_Å": "O -0.26 0.47 -0.32; O 0.26 -0.47 0.32", "film's_atoms_within_4_Å_of_that_centre": "As -1.73 -2.05 1.02; Se 1.84 -0.07 -2.22; Se 0.19 0.61 3.13; As -1.93 2.42 0.82; Se 1.74 2.80 0.05; Se -2.84 1.46 -1.60; Se 3.18 -1.28 1.18; As -1.90 -0.68 3.06; Se 1.33 -3.30 -1.20; Se -3.41 0.76 1.82"}}, "barrier_to_diffusion_eV": {"r²SCAN+rVV10": 0.98, "rev-vdW-DF2": 0.95, "PBE0-D3(BJ)": 0.92, "r²SCAN": 0.99}}, "cell 4": {"search": "The potential tried 74 windows and relaxed 88 hops among 103 sites, in 57,697 force calls. The path repeats after 14.6 Å. DFT was run at 4 of its 6 tops, and at 8 of rival paths.", "highest_top": {"energy_above_the_free_gas_eV": {"r²SCAN+rVV10": 0.57, "rev-vdW-DF2": 0.34, "PBE0-D3(BJ)": 0.69, "r²SCAN": 0.81}, "r²SCAN+rVV10": {"it_is": "the highest of a few structures that were relaxed across the path, as no saddle converged near the proposed one", "zero-point_energy_above_the_free_gas's_eV": 0.02, "gas's_wavenumbers_per_cm": [100, 130, 140, 160, 1480], "gas's_bonds_Å": [1.24], "nearest_contacts_Å": "O···As 2.83, O···As 2.85, O···Se 2.92, O···Se 3.00, O···Se 3.21, O···Se 3.35", "gas's_Bader_charge": -0.2, "gas's_share_of_its_free_spin": 0.92, "from_its_centre_to_the_untouched_film's_nearest_atom_Å": 2.22, "film's_largest_move_Å": "Se 1.17", "film's_strain_energy_eV": 0.47, "film's_bonds_changed": "none", "gas's_atoms_from_its_centre_Å": "O 0.37 0.25 0.43; O -0.37 -0.25 -0.43", "film's_atoms_within_4_Å_of_that_centre": "As 1.76 -0.24 -2.32; Se -1.18 2.64 1.06; As 1.11 -0.64 3.01; Se -2.04 -2.58 0.46; Se 3.44 0.70 -0.86; As -2.32 2.59 -1.13; Se -2.86 -1.91 -1.60; As 3.64 -1.06 0.78"}}, "barrier_to_diffusion_eV": {"r²SCAN+rVV10": 0.77, "rev-vdW-DF2": 0.52, "PBE0-D3(BJ)": 0.85, "r²SCAN": 0.8}}, "cell 5": {"search": "The potential tried 71 windows and relaxed 32 hops among 58 sites, in 30,399 force calls. The path repeats after 14.9 Å. DFT was run at 3 of its 5 tops, and at 0 of rival paths.", "highest_top": {"energy_above_the_free_gas_eV": {"r²SCAN+rVV10": 0.57, "rev-vdW-DF2": 0.56, "PBE0-D3(BJ)": 0.7, "r²SCAN": 0.81}, "r²SCAN+rVV10": {"it_is": "a converged saddle", "zero-point_energy_above_the_free_gas's_eV": 0.03, "gas's_wavenumbers_per_cm": [110, 130, 160, 170, 1530], "gas's_bonds_Å": [1.233], "nearest_contacts_Å": "O···As 2.91, O···Se 2.95, O···Se 3.04, O···Se 3.08, O···Se 3.12, O···As 3.24", "gas's_Bader_charge": -0.15, "gas's_share_of_its_free_spin": 0.94, "from_its_centre_to_the_untouched_film's_nearest_atom_Å": 1.57, "film's_largest_move_Å": "Se 1.53", "film's_strain_energy_eV": 0.48, "film's_bonds_changed": "none", "gas's_atoms_from_its_centre_Å": "O -0.40 0.44 -0.14; O 0.40 -0.44 0.14", "film's_atoms_within_4_Å_of_that_centre": "Se -0.57 0.10 2.97; As 2.28 -0.44 -2.08; Se -1.56 -0.37 -2.73; Se 1.26 2.91 0.66; Se -0.92 -3.18 -0.55; As -3.53 -0.27 0.32; As 0.23 2.38 2.80"}}, "barrier_to_diffusion_eV": {"r²SCAN+rVV10": 0.81, "rev-vdW-DF2": 0.79, "PBE0-D3(BJ)": 0.86, "r²SCAN": 0.83}, "the_step_across_that_top_in_r²SCAN+rVV10": {"gas's_move_Å": 3.3, "film's_largest_move_Å": 1.7, "smallest_ring_found_that_the_gas_passes_through": "our search found none, but can miss a large one", "top_above_the_minima_on_its_two_sides,_at_the_relaxations'_settings_eV": [0.19, 0.36]}}}, "notes_on_the_results": {"doubts": ["The search in cell 1 stopped at its limit, so a lower path is more likely to have been missed there.", "The relaxations from the two sides of cell 3's highest top ended in about the same place, so DFT hasn't shown what it joins.", "At cell 3's highest top, no saddle was accepted, and the energy was still rising along the proposed direction, so that value could be too low or too high.", "The relaxations from the two sides of cell 4's highest top ended in about the same place, so DFT hasn't shown what it joins.", "In cell 4, r²SCAN+rVV10 confirmed no saddle at 1 of the path's tops, and slid well aside and below the proposal there, so the value may be too low.", "In cell 5, r²SCAN+rVV10 confirmed no saddle at 1 of the path's tops, and slid well aside and below the proposal there, so the value may be too low."]}, "run_times": ["r²SCAN+rVV10 relaxation and vibrations of the free gas, in VASP (2 atoms): 442 s on 16 vCPUs (AMD EPYC).", "single points in r²SCAN+rVV10, then rev-vdW-DF2, then r²SCAN, then PBE0-D3(BJ), in VASP, 16 runs (2 to 107 atoms): 340 to 18,589 s each on 16 vCPUs (AMD EPYC, Intel Xeon).", "r²SCAN+rVV10 relaxation of the film alone, in VASP, 13 runs (105 atoms): 511 to 1,795 s each on 16 vCPUs (AMD EPYC, Intel Xeon).", "the search for sites and paths with the learned potential PET-MAD-S 1.6, 5 runs (107 atoms): 3,414 to 6,976 s each on 16 vCPUs (AMD EPYC, Intel Xeon).", "r²SCAN+rVV10 relaxation of the gas at a site, in VASP, 19 runs (107 atoms): 957 to 3,433 s each on 16 vCPUs (AMD EPYC, Intel Xeon).", "r²SCAN+rVV10 search for the saddle at a top, in VASP, 54 runs (107 atoms): 1,526 to 18,437 s each on 16 vCPUs (AMD EPYC, Intel Xeon).", "r²SCAN+rVV10 relaxations from both sides of the highest top, in VASP, 5 runs (107 atoms): 3,295 to 7,398 s each on 16 vCPUs (AMD EPYC).", "single points in r²SCAN+rVV10, in VASP, 10 runs (105 atoms): 651 to 1,447 s each on 16 vCPUs (AMD EPYC, Intel Xeon).", "r²SCAN+rVV10 vibrations of the gas in the held film, in VASP, 10 runs (107 atoms): 2,435 to 4,622 s each on 16 vCPUs (AMD EPYC, Intel Xeon)."]}